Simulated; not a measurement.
{"formula": "Ag2BiAlS4", "space_group": "Pmn2_1", "property": "electronic permittivity and Born charges", "method": {"name": "HSE06 perturbation theory, with the ions held, on the structure from r²SCAN", "program": "dft", "known_error": "In our tests of HSE06 on 19 crystals without moments, the electronic permittivity was typically 2% from the measured one, and at worst 35% too low."}, "notes": ["The indices and the reflectance, at normal incidence, hold well below the gap and above the vibrations, and the polarisability is by Clausius and Mossotti's relation. A single permittivity is a mean over directions, and the single index and the reflectance follow from the mean electronic permittivity. The principal indices are listed lowest first, and the birefringence is their spread.", "Tensors have x along a and y in the plane of a and b, and a Born tensor is that of the atom at its site's listed position, with a row for each direction of the field. An element's sites are numbered in the structure's order.", "The structure's stability wasn't tested in HSE06.", "The values leave out spin–orbit coupling.", "The remaining notes are on the crystal's structure and ground state.", "r²SCAN puts Cu's and Ag's filled d levels too high, so such a compound's gap is typically 0.6 to 1.1 eV too narrow, and can close.", "With spin–orbit coupling a gap in r²SCAN is usually too narrow, so it needn't be nearer the real one than the gap without."], "caution": "Some of these results are doubtful; see the notes after them.", "structure": {"cell": {"a": 8.925, "b": 6.715, "c": 6.375}, "sites": [["Ag", "4b", 0.2522, 0.1902, 0], ["Bi", "2a", 0, 0.2893, 0.4774], ["Al", "2a", 0, 0.6643, 0.9981], ["S", "2a", 0, 0.3439, 0.8862], ["S", "2a", 0, 0.6601, 0.3584], ["S", "4b", 0.2065, 0.8218, 0.8936]], "relaxed_in": "r²SCAN", "starting_structure": "a calculated one from the Alexandria database"}, "values": {"electronic_permittivity": 6.43, "refractive_index": 2.54, "principal_refractive_indices": [2.358, 2.517, 2.718], "birefringence": 0.36, "reflectance_below_the_gap": 0.189, "electronic_polarisability_Å3_per_formula_unit": 29.4, "electronic_permittivity_tensor": [[7.39, 0, 0], [0, 5.56, 0], [0, 0, 6.34]], "born_charges_e": [{"site": "Ag", "mean": 1.02, "tensor": [[0.93, 0.06, 0.06], [0.17, 1.07, -0.03], [0.18, 0, 1.05]]}, {"site": "Bi", "mean": 3.78, "tensor": [[5.52, 0, 0], [0, 2.52, -0.21], [0, -0.24, 3.28]]}, {"site": "Al", "mean": 2.82, "tensor": [[3.59, 0, 0], [0, 2.14, -0.39], [0, 0.56, 2.74]]}, {"site": "S1", "mean": -1.88, "tensor": [[-1.14, 0, 0], [0, -1.66, -0.32], [0, -0.92, -2.83]]}, {"site": "S2", "mean": -1.84, "tensor": [[-1.09, 0, 0], [0, -2.12, 0.63], [0, 0.4, -2.3]]}, {"site": "S3", "mean": -2.46, "tensor": [[-4.38, -0.06, 0.01], [-0.22, -1.51, 0.17], [0.01, -0.01, -1.5]]}]}, "ground_state": {"method": "r²SCAN", "program": "dft", "energy_above_hull_meV_per_atom": 56, "magnetic_order": "none"}, "notes_on_the_results": {"notes": ["Those differ slightly, which adds to the error of any difference between the runs, and can by itself fail a check.", "The field's first k-mesh was too coarse, so HSE06's response is from a finer one.", "Where the gap without exact exchange is narrow or closed, as it is here, HSE06's electronic permittivity can be far off. In our test on PbS, as HSE06 relaxed it, it was 24% too low."]}, "run_times": {"this_property": ["HSE06 single point (16 atoms, 18 k-points): 43 s on 16 vCPUs (Intel Xeon).", "HSE06 DFPT permittivity and Born charges with their ground state (16 atoms, 18 k-points): 14 min on 32 vCPUs (Intel Xeon).", "r²SCAN DFPT permittivity and Born charges with their ground state (16 atoms, 18 k-points): 1.9 min on 16 vCPUs (Intel Xeon).", "r²SCAN DFPT permittivity and Born charges with their ground state (16 atoms, 36 k-points, 245-point k-mesh for the density and further k-points of its own for the field's response): 2.3 min on 16 vCPUs (AMD EPYC).", "HSE06 DFPT permittivity and Born charges with their ground state (16 atoms, 54 k-points, further k-points of its own for the field's response): 10 min on 32 vCPUs (Intel Xeon).", "Together these used 14 vCPU-hours."]}}